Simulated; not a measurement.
{"formula": "Ag2ZnBr4", "space_group": "I-42m", "property": "band gap", "method": {"name": "HSE06, without phonons or spin–orbit coupling, but for the values that name the coupling", "program": "dft", "known_error": "In our tests on 80 compounds of Cu or Ag, HSE06 missed the measured gap by 0.35 eV on average, and was usually too narrow."}, "values": {"band_gap_eV": 3.24, "gap_type": "direct", "valence_top_at": "Γ", "conduction_bottom_at": "Γ", "least_direct_gap_eV": 3.24, "band_gap_with_spin_orbit_eV": 3.16}, "structure": {"cell": {"a": 5.915, "c": 11.648}, "sites": [["Ag", "4d", 0, 0.5, 0.25], ["Zn", "2a", 0, 0, 0], ["Br", "8i", 0.2481, 0.2481, 0.1064]], "relaxed_in": "r²SCAN+rVV10", "starting_structure": "a calculated one, made by putting other elements into a structure from the Materials Project or the Crystallography Open Database and relaxing it with the learned potential PET-OMat"}, "ground_state": {"method": "r²SCAN+rVV10", "program": "dft", "energy_above_hull_meV_per_atom": 43, "band_gap_eV": 2.31, "magnetic_order": "none"}, "notes_on_the_results": {"notes": ["The gap with spin–orbit coupling is HSE06's, less the 0.08 eV that the coupling takes from the gap in r²SCAN on this structure.", "The remaining notes are on the crystal's structure and ground state.", "Another structure of this formula, one built by analogy with a form of Ag₂ZnI₄, in space group Pmn2_1, lies 9 meV per atom below the crystal."]}, "run_times": {"this_property": ["HSE06 single point with band energies (7 atoms, 75 k-points, bands at 4 k-points): 20 s on 16 vCPUs (AMD EPYC).", "r²SCAN single point, 2 runs (7 atoms): 4 s (75 k-points) and 7 s (200 k-points) on 4 vCPUs (AMD EPYC).", "r²SCAN single point with band energies, 2 runs (7 atoms, 75 k-points): 7 s (bands at 3 k-points) and 11 s (bands at 49 k-points) on 4 vCPUs (AMD EPYC).", "r²SCAN+SOC single point with band energies (7 atoms, 75 k-points, with a search for the band edges over many further k-points): 12 s on 16 vCPUs (AMD EPYC).", "Together these used 10 vCPU-minutes.", "Of these, the runs added for a study of the band edges with spin–orbit coupling (methods run: r²SCAN, r²SCAN+SOC) used 5.1 vCPU-minutes.", "A calculation may also rest on runs that weren't added for it."]}}